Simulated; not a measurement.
{"material": "amorphous Si₁O₁.₄₅N₀.₃₆ on Ge", "family": "amorphous insulators on silicon, germanium and other cubic channels", "design": {"channel": "Ge", "host": "Si", "guest": null, "share": 0.1, "nitrogen": 0.2}, "what": "one periodic stack of amorphous Si₁O₁.₄₅N₀.₃₆ and Ge(001), with two interfaces", "formula": "Ge88N22O87Si52", "method": "A stack is periodic, with two abrupt interfaces on Ge(001), and has no native oxide, interlayer, hydrogen or fixed charge. The insulator has just enough extra anions to take the electrons of the faces' cut bonds. The insulator was melted and quenched between the faces by the learned potential PET-MAD, with every mass set to 25 u, under restraints that keep the channel whole, its back bonds free of anions, the anions apart and the film unpolarised. Then r²SCAN relaxed it for up to about eight steps at one k-point, with the channel's inner planes held, and lined up the two sides by the potentials at their atoms. The insulator's edges are medians over 6 cells of the glass alone, which PET-MAD quenched and r²SCAN relaxed. They are from PBE0 with 1/ε∞ of exact exchange, in one snapshot of PET-MAD's zero-point and 300 K vibrations. The channel's edges are HSE06's at r²SCAN's lattice, with the valence edge raised as spin–orbit coupling raises r²SCAN's. The code is our DFT code, but for the channel's lattice and spin–orbit shift and the glass's ε∞, which are VASP's.", "check_against_measurements": {"summary": "This method failed its check, against internal photoemission from one group on 12 channels and photoemission from seven groups on silicon. Between channels, a change in the insulator's conduction edge over the channel's valence edge was 0.68 eV off (root mean square), where 0.5 was allowed and predicting no change gives 0.70. A change of insulator was 0.69 eV off for electrons, against 0.64, and 0.87 for holes, against 0.92. Without silica, both were about twice as far off as predicting no change. Against internal photoemission, the conduction edges of insulators other than silica lay 0.5 eV too low on silicon, on average, and 0.5 eV too high on germanium. Barriers for holes were 0.7 eV too high on average, and Al₂O₃'s and HfO₂'s on silicon 0.9 to 2.3 eV too high. Nine of the alloy channels weren't compared, SiGe among them. The channel's gap, which the barrier for electrons subtracts, is unchecked, as are the density, the permittivity and the bonds.", "properties": {}}, "caveats": ["The potential feels no long-range field, and it sets where the ions near the interface end up, and so the interface's dipole. Melting eight pairs again in r²SCAN moved their mean barriers by up to 0.7 eV, and the standard errors leave that out.", "A stack has a gap if r²SCAN gives it over 0.3 eV at its one k-point. The others are averaged in, and the mean is unsound if they are the majority.", "By our own rule, a cell is partly crystallised if its cations' strongest Bragg peak is over half a perfect crystal's. Glassy ones have 0.15 to 0.4 of it, and some lie between.", "The hybrid's gaps of these glasses can miss those of real films by about 2 eV either way. Silica's is 9.9 eV against a measured 8.9 (Afanas'ev and Stesmans, 2000)."], "this_stack": {"electron_barrier_ev": null, "hole_barrier_ev": null, "r2scan_gap_at_one_k_point_ev": 0.071}, "mean_of_all_stacks": {"electron_barrier_ev": null, "hole_barrier_ev": null, "percent_with_a_gap": 10.0}, "partly_crystallised": false, "strongest_bragg_peak_of_the_cations": 0.26, "mean_atom_of_the_channel_faces": {"bonds_to_insulator_anions": 1.562, "bonds_to_insulator_cations": 0.125, "bonds_along_the_face": 0.25, "share_with_under_four_bonds": 0.25}, "largest_force_left_ev_angstrom": 0.097, "quench_ps": 13.8, "structure_from_learned_potential": {"lattice_angstrom": [[11.361, 0.0, 0.0], [0.0, 11.361, 0.0], [0.0, 0.0, 33.357]], "sites_fractional": [["Ge", 0.9778, 0.997, 0.405], ["Ge", 0.2999, 0.2819, 0.4285], ["Ge", 0.0416, 0.5339, 0.4272], ["Ge", 0.178, 0.7123, 0.4193], ["Ge", 0.5045, 0.9633, 0.4333], ["Ge", 0.6643, 0.2172, 0.466], ["Ge", 0.5067, 0.4897, 0.4017], ["Ge", 0.7867, 0.7812, 0.4226], ["Ge", 0.1349, 0.3751, 0.3871], ["Ge", 0.3969, 0.1221, 0.3892], ["Ge", 0.1264, 0.8736, 0.374], ["Ge", 0.365, 0.6404, 0.3831], ["Ge", 0.6684, 0.3571, 0.3875], ["Ge", 0.8518, 0.1621, 0.3876], ["Ge", 0.6317, 0.8731, 0.3815], ["Ge", 0.8837, 0.622, 0.385], ["Ge", 0.0015, 0.2521, 0.3428], ["Ge", 0.2625, 0.0084, 0.3417], ["Ge", 0.9948, 0.7462, 0.3374], ["Ge", 0.2518, 0.5014, 0.3407], ["Ge", 0.5113, 0.2546, 0.3435], ["Ge", 0.7558, 0.0088, 0.3417], ["Ge", 0.4996, 0.7531, 0.3402], ["Ge", 0.7568, 0.501, 0.3412], ["Ge", 0.125, 0.125, 0.298], ["Ge", 0.375, 0.375, 0.298], ["Ge", 0.125, 0.625, 0.298], ["Ge", 0.375, 0.875, 0.298], ["Ge", 0.625, 0.125, 0.298], ["Ge", 0.875, 0.375, 0.298], ["Ge", 0.625, 0.625, 0.298], ["Ge", 0.875, 0.875, 0.298], ["Ge", 0.0, 0.0, 0.2554], ["Ge", 0.25, 0.25, 0.2554], ["Ge", 0.0, 0.5, 0.2554], ["Ge", 0.25, 0.75, 0.2554], ["Ge", 0.5, 0.0, 0.2554], ["Ge", 0.75, 0.25, 0.2554], ["Ge", 0.5, 0.5, 0.2554], ["Ge", 0.75, 0.75, 0.2554], ["Ge", 0.125, 0.375, 0.2129], ["Ge", 0.375, 0.125, 0.2129], ["Ge", 0.125, 0.875, 0.2129], ["Ge", 0.375, 0.625, 0.2129], ["Ge", 0.625, 0.375, 0.2129], ["Ge", 0.875, 0.125, 0.2129], ["Ge", 0.625, 0.875, 0.2129], ["Ge", 0.875, 0.625, 0.2129], ["Ge", 0.0, 0.25, 0.1703], ["Ge", 0.25, 0.0, 0.1703], ["Ge", 0.0, 0.75, 0.1703], ["Ge", 0.25, 0.5, 0.1703], ["Ge", 0.5, 0.25, 0.1703], ["Ge", 0.75, 0.0, 0.1703], ["Ge", 0.5, 0.75, 0.1703], ["Ge", 0.75, 0.5, 0.1703], ["Ge", 0.125, 0.125, 0.1277], ["Ge", 0.375, 0.375, 0.1277], ["Ge", 0.125, 0.625, 0.1277], ["Ge", 0.375, 0.875, 0.1277], ["Ge", 0.625, 0.125, 0.1277], ["Ge", 0.875, 0.375, 0.1277], ["Ge", 0.625, 0.625, 0.1277], ["Ge", 0.875, 0.875, 0.1277], ["Ge", 0.0024, 0.0017, 0.0853], ["Ge", 0.2533, 0.2421, 0.0855], ["Ge", 0.0074, 0.5014, 0.0848], ["Ge", 0.2471, 0.7524, 0.0812], ["Ge", 0.5004, 0.9976, 0.0835], ["Ge", 0.7498, 0.2461, 0.086], ["Ge", 0.5033, 0.4989, 0.0848], ["Ge", 0.751, 0.7489, 0.0852], ["Ge", 0.1239, 0.3614, 0.0448], ["Ge", 0.3755, 0.1208, 0.0405], ["Ge", 0.1158, 0.883, 0.0373], ["Ge", 0.3796, 0.6208, 0.0411], ["Ge", 0.6304, 0.3705, 0.0429], ["Ge", 0.8803, 0.1301, 0.0438], ["Ge", 0.6229, 0.8678, 0.0412], ["Ge", 0.8909, 0.6401, 0.0422], ["Ge", 0.9585, 0.2935, 0.0023], ["Ge", 0.2563, 0.9955, 0.9939], ["Ge", 0.9322, 0.8282, 0.9988], ["Ge", 0.2656, 0.4703, 0.0053], ["Ge", 0.4781, 0.2721, 0.0006], ["Ge", 0.7695, 0.9851, 0.005], ["Ge", 0.5397, 0.7036, 0.9986], ["Ge", 0.7774, 0.4931, 0.0067], ["O", 0.0917, 0.3354, 0.5279], ["O", 0.2493, 0.9269, 0.7307], ["N", 0.1387, 0.2176, 0.8834], ["Si", 0.783, 0.3894, 0.9193], ["Si", 0.76, 0.7719, 0.7609], ["N", 0.8843, 0.7109, 0.6745], ["O", 0.1523, 0.1093, 0.6884], ["O", 0.8802, 0.9224, 0.5733], ["Si", 0.0687, 0.3356, 0.6313], ["O", 0.5465, 0.1612, 0.6543], ["Si", 0.6043, 0.6997, 0.8229], ["Si", 0.6187, 0.5069, 0.6179], ["N", 0.5681, 0.3205, 0.5012], ["O", 0.6532, 0.745, 0.7288], ["Si", 0.7582, 0.0081, 0.7351], ["N", 0.8179, 0.7545, 0.6561], ["Si", 0.1652, 0.3611, 0.8671], ["Si", 0.497, 0.2933, 0.6618], ["O", 0.0595, 0.6299, 0.9074], ["Si", 0.6588, 0.1587, 0.9374], ["O", 0.694, 0.7989, 0.8038], ["O", 0.4055, 0.0625, 0.7737], ["O", 0.5768, 0.6722, 0.5009], ["Si", 0.1064, 0.9979, 0.6633], ["O", 0.7604, 0.5137, 0.6167], ["O", 0.8973, 0.2321, 0.8166], ["O", 0.2063, 0.0972, 0.9567], ["O", 0.3628, 0.5335, 0.6117], ["Si", 0.9817, 0.0181, 0.5818], ["Si", 0.5184, 0.7378, 0.7449], ["O", 0.111, 0.5585, 0.5486], ["O", 0.9329, 0.1409, 0.5591], ["O", 0.2885, 0.9257, 0.5163], ["N", 0.1592, 0.6734, 0.836], ["O", 0.0966, 0.7843, 0.7645], ["Si", 0.5911, 0.2213, 0.85], ["Si", 0.4958, 0.7561, 0.6604], ["Si", 0.1817, 0.5772, 0.9241], ["N", 0.2245, 0.9174, 0.6454], ["Si", 0.3689, 0.923, 0.6281], ["O", 0.1264, 0.2363, 0.6009], ["N", 0.6608, 0.4768, 0.9067], ["O", 0.2327, 0.1423, 0.539], ["Si", 0.4319, 0.6498, 0.6002], ["O", 0.509, 0.9662, 0.8309], ["Si", 0.068, 0.104, 0.8574], ["O", 0.3195, 0.2828, 0.4834], ["O", 0.008, 0.5024, 0.4784], ["O", 0.2489, 0.2804, 0.7315], ["O", 0.3372, 0.8804, 0.9693], ["N", 0.3686, 0.7626, 0.6284], ["N", 0.0485, 0.0639, 0.8116], ["O", 0.4104, 0.5024, 0.5031], ["O", 0.6115, 0.1543, 0.8086], ["O", 0.9, 0.4604, 0.5483], ["N", 0.5599, 0.6501, 0.6276], ["Si", 0.5403, 0.0436, 0.7911], ["O", 0.1542, 0.8614, 0.9283], ["O", 0.9335, 0.3585, 0.6183], ["O", 0.9168, 0.6298, 0.8456], ["O", 0.1654, 0.8004, 0.464], ["O", 0.725, 0.7133, 0.9185], ["Si", 0.2895, 0.8206, 0.9267], ["O", 0.4681, 0.3103, 0.7088], ["O", 0.51, 0.7349, 0.9472], ["O", 0.6782, 0.8384, 0.5451], ["O", 0.3723, 0.3746, 0.9814], ["Si", 0.185, 0.2653, 0.5563], ["Si", 0.3017, 0.4076, 0.6103], ["O", 0.8266, 0.8823, 0.7419], ["O", 0.0193, 0.2346, 0.9565], ["N", 0.536, 0.7465, 0.8647], ["Si", 0.9163, 0.3596, 0.836], ["Si", 0.1425, 0.8314, 0.7223], ["N", 0.2013, 0.7138, 0.693], ["O", 0.1087, 0.9716, 0.5643], ["O", 0.3505, 0.9924, 0.5859], ["Si", 0.3612, 0.3668, 0.7342], ["O", 0.0514, 0.3985, 0.8415], ["Si", 0.4829, 0.8896, 0.8692], ["Si", 0.0387, 0.6872, 0.8621], ["O", 0.9958, 0.8243, 0.8706], ["O", 0.6639, 0.3423, 0.8445], ["N", 0.4459, 0.6885, 0.7037], ["Si", 0.1041, 0.576, 0.5974], ["Si", 0.7367, 0.9526, 0.5686], ["Si", 0.4036, 0.3733, 0.8269], ["O", 0.8604, 0.447, 0.8033], ["O", 0.8069, 0.23, 0.4914], ["O", 0.8952, 0.8922, 0.4308], ["O", 0.362, 0.7182, 0.4825], ["O", 0.3565, 0.9088, 0.4396], ["N", 0.6545, 0.5965, 0.9867], ["Si", 0.8821, 0.4765, 0.5973], ["O", 0.6317, 0.1493, 0.8895], ["Si", 0.6233, 0.3596, 0.5464], ["Si", 0.3083, 0.6337, 0.7187], ["O", 0.4616, 0.8632, 0.7547], ["Si", 0.6199, 0.4732, 0.8575], ["N", 0.6787, 0.005, 0.6087], ["O", 0.4791, 0.4794, 0.8478], ["Si", 0.2954, 0.8429, 0.4779], ["Si", 0.6447, 0.7998, 0.5002], ["Si", 0.343, 0.9335, 0.7669], ["Si", 0.8293, 0.5823, 0.812], ["Si", 0.6171, 0.0305, 0.6515], ["O", 0.2039, 0.4497, 0.9029], ["Si", 0.8082, 0.1749, 0.537], ["O", 0.712, 0.0288, 0.6896], ["O", 0.2881, 0.6661, 0.7652], ["O", 0.7298, 0.2765, 0.5616], ["N", 0.6889, 0.58, 0.8312], ["O", 0.0486, 0.9021, 0.6944], ["Si", 0.4431, 0.6379, 0.5107], ["Si", 0.2026, 0.7431, 0.7967], ["Si", 0.2427, 0.0069, 0.5528], ["N", 0.1595, 0.4532, 0.6211], ["Si", 0.9601, 0.1466, 0.7825], ["O", 0.4115, 0.6845, 0.5548], ["Si", 0.2231, 0.7657, 0.6459], ["O", 0.0729, 0.3127, 0.6785], ["O", 0.7202, 0.0445, 0.958], ["O", 0.8516, 0.0988, 0.7544], ["O", 0.5831, 0.4029, 0.6498], ["O", 0.5155, 0.6641, 0.7862], ["Si", 0.7123, 0.5831, 0.9391], ["N", 0.8306, 0.4947, 0.9533], ["O", 0.2825, 0.8655, 0.8044], ["N", 0.5716, 0.468, 0.5717], ["O", 0.9674, 0.5846, 0.6093], ["N", 0.4255, 0.3878, 0.4324], ["O", 0.5356, 0.195, 0.959], ["O", 0.3532, 0.8871, 0.8891], ["O", 0.8684, 0.3628, 0.8821], ["O", 0.7341, 0.0547, 0.5323], ["O", 0.4164, 0.38, 0.7786], ["O", 0.2983, 0.3496, 0.5655], ["N", 0.028, 0.0405, 0.9019], ["Si", 0.1281, 0.2295, 0.7132], ["O", 0.0094, 0.0339, 0.6297], ["O", 0.3158, 0.4918, 0.7146], ["O", 0.6361, 0.9987, 0.7596], ["Si", 0.0251, 0.8919, 0.9112], ["O", 0.5786, 0.9167, 0.9061], ["O", 0.8374, 0.6559, 0.77], ["Si", 0.0277, 0.4639, 0.5245], ["O", 0.9358, 0.8497, 0.9464], ["O", 0.2661, 0.371, 0.834], ["Si", 0.1008, 0.1512, 0.9292], ["O", 0.2869, 0.6774, 0.9226], ["O", 0.4526, 0.2551, 0.8496], ["O", 0.1561, 0.7024, 0.6095], ["O", 0.1712, 0.5442, 0.9716], ["Si", 0.5986, 0.775, 0.9112], ["O", 0.5645, 0.9037, 0.4791], ["O", 0.7519, 0.2675, 0.9423], ["O", 0.3698, 0.3148, 0.6388], ["N", 0.5006, 0.9161, 0.656], ["O", 0.7584, 0.7635, 0.4736], ["Si", 0.4338, 0.3737, 0.484], ["O", 0.037, 0.2196, 0.7496]]}, "structure_after_r2scan": {"lattice_angstrom": [[11.361, 0.0, 0.0], [0.0, 11.361, 0.0], [0.0, 0.0, 33.357]], "sites_fractional": [["Ge", 0.9707, 0.9934, 0.402], ["Ge", 0.2921, 0.2796, 0.4277], ["Ge", 0.035, 0.5283, 0.4271], ["Ge", 0.1678, 0.7074, 0.419], ["Ge", 0.4938, 0.9541, 0.4323], ["Ge", 0.6498, 0.2084, 0.4679], ["Ge", 0.4968, 0.4857, 0.4021], ["Ge", 0.7801, 0.7761, 0.4219], ["Ge", 0.1305, 0.3732, 0.3866], ["Ge", 0.3926, 0.1204, 0.3903], ["Ge", 0.1263, 0.8731, 0.3738], ["Ge", 0.3607, 0.6408, 0.3849], ["Ge", 0.6617, 0.3592, 0.3878], ["Ge", 0.8479, 0.1625, 0.3885], ["Ge", 0.6259, 0.8698, 0.3814], ["Ge", 0.8777, 0.6168, 0.3852], ["Ge", 0.9985, 0.2486, 0.3423], ["Ge", 0.2629, 0.0075, 0.3412], ["Ge", 0.9919, 0.7438, 0.3381], ["Ge", 0.2511, 0.4995, 0.3412], ["Ge", 0.5078, 0.2527, 0.3437], ["Ge", 0.754, 0.0063, 0.3421], ["Ge", 0.4961, 0.7489, 0.3398], ["Ge", 0.7516, 0.4977, 0.3404], ["Ge", 0.125, 0.125, 0.298], ["Ge", 0.375, 0.375, 0.298], ["Ge", 0.125, 0.625, 0.298], ["Ge", 0.375, 0.875, 0.298], ["Ge", 0.625, 0.125, 0.298], ["Ge", 0.875, 0.375, 0.298], ["Ge", 0.625, 0.625, 0.298], ["Ge", 0.875, 0.875, 0.298], ["Ge", 0.0, 0.0, 0.2554], ["Ge", 0.25, 0.25, 0.2554], ["Ge", 0.0, 0.5, 0.2554], ["Ge", 0.25, 0.75, 0.2554], ["Ge", 0.5, 0.0, 0.2554], ["Ge", 0.75, 0.25, 0.2554], ["Ge", 0.5, 0.5, 0.2554], ["Ge", 0.75, 0.75, 0.2554], ["Ge", 0.125, 0.375, 0.2129], ["Ge", 0.375, 0.125, 0.2129], ["Ge", 0.125, 0.875, 0.2129], ["Ge", 0.375, 0.625, 0.2129], ["Ge", 0.625, 0.375, 0.2129], ["Ge", 0.875, 0.125, 0.2129], ["Ge", 0.625, 0.875, 0.2129], ["Ge", 0.875, 0.625, 0.2129], ["Ge", 0.0, 0.25, 0.1703], ["Ge", 0.25, 0.0, 0.1703], ["Ge", 0.0, 0.75, 0.1703], ["Ge", 0.25, 0.5, 0.1703], ["Ge", 0.5, 0.25, 0.1703], ["Ge", 0.75, 0.0, 0.1703], ["Ge", 0.5, 0.75, 0.1703], ["Ge", 0.75, 0.5, 0.1703], ["Ge", 0.125, 0.125, 0.1277], ["Ge", 0.375, 0.375, 0.1277], ["Ge", 0.125, 0.625, 0.1277], ["Ge", 0.375, 0.875, 0.1277], ["Ge", 0.625, 0.125, 0.1277], ["Ge", 0.875, 0.375, 0.1277], ["Ge", 0.625, 0.625, 0.1277], ["Ge", 0.875, 0.875, 0.1277], ["Ge", 0.0012, 0.0027, 0.0853], ["Ge", 0.2507, 0.2421, 0.086], ["Ge", 0.0031, 0.5044, 0.0849], ["Ge", 0.2441, 0.7539, 0.0818], ["Ge", 0.4982, 0.999, 0.0842], ["Ge", 0.7466, 0.249, 0.0863], ["Ge", 0.5004, 0.5003, 0.0851], ["Ge", 0.7486, 0.7513, 0.0853], ["Ge", 0.1226, 0.3671, 0.0454], ["Ge", 0.3699, 0.1186, 0.0411], ["Ge", 0.1103, 0.881, 0.0372], ["Ge", 0.3739, 0.6227, 0.0417], ["Ge", 0.6235, 0.3693, 0.0432], ["Ge", 0.8698, 0.1277, 0.0438], ["Ge", 0.6169, 0.8693, 0.0413], ["Ge", 0.8853, 0.6402, 0.042], ["Ge", 0.9694, 0.278, 0.003], ["Ge", 0.2506, 0.9934, 0.9949], ["Ge", 0.9255, 0.8263, 1.0], ["Ge", 0.2651, 0.4711, 0.0055], ["Ge", 0.4716, 0.2683, 0.0016], ["Ge", 0.7629, 0.982, 0.0043], ["Ge", 0.5286, 0.708, 0.9997], ["Ge", 0.7587, 0.5023, 0.0088], ["O", 0.0741, 0.3225, 0.5275], ["O", 0.2292, 0.9093, 0.7311], ["N", 0.1291, 0.2122, 0.8824], ["Si", 0.7652, 0.3845, 0.9217], ["Si", 0.7379, 0.7689, 0.7629], ["N", 0.8584, 0.7025, 0.6757], ["O", 0.1305, 0.093, 0.6908], ["O", 0.8646, 0.9088, 0.5746], ["Si", 0.0567, 0.3243, 0.6308], ["O", 0.527, 0.148, 0.6529], ["Si", 0.5814, 0.6946, 0.8242], ["Si", 0.6058, 0.4937, 0.6197], ["N", 0.5524, 0.3079, 0.503], ["O", 0.6343, 0.7366, 0.7304], ["Si", 0.7353, 0.0054, 0.737], ["N", 0.7967, 0.7463, 0.6555], ["Si", 0.1516, 0.3577, 0.8672], ["Si", 0.4812, 0.2814, 0.6617], ["O", 0.048, 0.6215, 0.9091], ["Si", 0.6463, 0.1529, 0.938], ["O", 0.6681, 0.7964, 0.8051], ["O", 0.3797, 0.0508, 0.7743], ["O", 0.5679, 0.6696, 0.4938], ["Si", 0.0893, 0.9824, 0.6645], ["O", 0.7473, 0.4998, 0.6172], ["O", 0.8818, 0.232, 0.8174], ["O", 0.2067, 0.0954, 0.9568], ["O", 0.3434, 0.5282, 0.6053], ["Si", 0.9656, 0.0055, 0.5831], ["Si", 0.4987, 0.7265, 0.7459], ["O", 0.0958, 0.5469, 0.5477], ["O", 0.9146, 0.1281, 0.5615], ["O", 0.2733, 0.9156, 0.5176], ["N", 0.1416, 0.6559, 0.8362], ["O", 0.0778, 0.7648, 0.7642], ["Si", 0.5709, 0.2179, 0.851], ["Si", 0.4785, 0.7429, 0.6615], ["Si", 0.1728, 0.5709, 0.9242], ["N", 0.2083, 0.9038, 0.6461], ["Si", 0.3521, 0.9106, 0.6286], ["O", 0.1139, 0.2242, 0.6005], ["N", 0.6429, 0.4716, 0.9083], ["O", 0.2164, 0.1311, 0.5379], ["Si", 0.4237, 0.6403, 0.599], ["O", 0.485, 0.9638, 0.8324], ["Si", 0.056, 0.0973, 0.8573], ["O", 0.3046, 0.2812, 0.4827], ["O", 0.9963, 0.4899, 0.4773], ["O", 0.2318, 0.2648, 0.7323], ["O", 0.3304, 0.8755, 0.9715], ["N", 0.3541, 0.7507, 0.6278], ["N", 0.0273, 0.0577, 0.8123], ["O", 0.405, 0.4981, 0.5033], ["O", 0.5845, 0.1513, 0.8092], ["O", 0.8845, 0.4498, 0.5478], ["N", 0.544, 0.635, 0.6299], ["Si", 0.515, 0.039, 0.7921], ["O", 0.1413, 0.8534, 0.9353], ["O", 0.9217, 0.3472, 0.6176], ["O", 0.8972, 0.6292, 0.8495], ["O", 0.1534, 0.7965, 0.4631], ["O", 0.706, 0.7088, 0.9184], ["Si", 0.2775, 0.816, 0.9294], ["O", 0.4493, 0.2936, 0.7085], ["O", 0.4936, 0.7319, 0.9482], ["O", 0.6632, 0.8248, 0.5449], ["O", 0.3687, 0.3727, 0.9821], ["Si", 0.1692, 0.2539, 0.5556], ["Si", 0.2882, 0.3997, 0.6079], ["O", 0.8038, 0.8802, 0.7443], ["O", 0.0182, 0.2262, 0.9562], ["N", 0.5134, 0.7434, 0.866], ["Si", 0.8986, 0.3575, 0.8382], ["Si", 0.1242, 0.8127, 0.722], ["N", 0.1849, 0.6971, 0.6924], ["O", 0.0924, 0.962, 0.5648], ["O", 0.3337, 0.9846, 0.5872], ["Si", 0.3441, 0.3514, 0.7345], ["O", 0.0325, 0.398, 0.8456], ["Si", 0.4617, 0.8864, 0.8706], ["Si", 0.0247, 0.678, 0.8638], ["O", 0.9959, 0.8182, 0.8724], ["O", 0.6441, 0.3384, 0.845], ["N", 0.4279, 0.6761, 0.7046], ["Si", 0.0899, 0.5648, 0.5966], ["Si", 0.7214, 0.9369, 0.5697], ["Si", 0.3857, 0.3681, 0.8271], ["O", 0.8435, 0.4476, 0.8063], ["O", 0.7909, 0.2181, 0.4942], ["O", 0.8948, 0.8814, 0.4259], ["O", 0.3468, 0.7108, 0.4839], ["O", 0.3466, 0.904, 0.4412], ["N", 0.6411, 0.6, 0.9877], ["Si", 0.8687, 0.4651, 0.5971], ["O", 0.6173, 0.1473, 0.8902], ["Si", 0.6057, 0.3462, 0.5486], ["Si", 0.2913, 0.6178, 0.7186], ["O", 0.442, 0.8523, 0.7553], ["Si", 0.6006, 0.4686, 0.8589], ["N", 0.6619, 0.9841, 0.6108], ["O", 0.4602, 0.4751, 0.848], ["Si", 0.2825, 0.836, 0.4786], ["Si", 0.6366, 0.7964, 0.4986], ["Si", 0.3219, 0.9196, 0.7674], ["Si", 0.8105, 0.582, 0.8153], ["Si", 0.598, 0.0175, 0.6529], ["O", 0.1965, 0.4436, 0.9031], ["Si", 0.7902, 0.1621, 0.5395], ["O", 0.6926, 0.0231, 0.6908], ["O", 0.2691, 0.6479, 0.7652], ["O", 0.7107, 0.2618, 0.5642], ["N", 0.6697, 0.5782, 0.8338], ["O", 0.0305, 0.8832, 0.6941], ["Si", 0.4385, 0.6341, 0.5094], ["Si", 0.1842, 0.7258, 0.7963], ["Si", 0.2267, 0.9975, 0.5537], ["N", 0.1463, 0.4423, 0.6202], ["Si", 0.9396, 0.1429, 0.7836], ["O", 0.4246, 0.6847, 0.554], ["Si", 0.2074, 0.7517, 0.6455], ["O", 0.0617, 0.2994, 0.6778], ["O", 0.7112, 0.0388, 0.9575], ["O", 0.826, 0.0972, 0.7571], ["O", 0.5717, 0.3888, 0.6512], ["O", 0.4953, 0.6542, 0.7875], ["Si", 0.6953, 0.5794, 0.9399], ["N", 0.8127, 0.4891, 0.9557], ["O", 0.2624, 0.8486, 0.8046], ["N", 0.5575, 0.4569, 0.5734], ["O", 0.9534, 0.5736, 0.6089], ["N", 0.4205, 0.381, 0.4327], ["O", 0.5236, 0.185, 0.9606], ["O", 0.3324, 0.8867, 0.8912], ["O", 0.8474, 0.3564, 0.8839], ["O", 0.7164, 0.0418, 0.5347], ["O", 0.4018, 0.3659, 0.7788], ["O", 0.2831, 0.3378, 0.5638], ["N", 0.0271, 0.032, 0.9027], ["Si", 0.1099, 0.2168, 0.7138], ["O", 0.993, 0.0204, 0.6309], ["O", 0.3008, 0.4761, 0.7145], ["O", 0.6108, 0.9957, 0.7602], ["Si", 0.018, 0.8849, 0.9134], ["O", 0.5592, 0.9135, 0.9071], ["O", 0.8193, 0.657, 0.7738], ["Si", 0.0121, 0.4523, 0.5239], ["O", 0.9221, 0.8467, 0.9473], ["O", 0.2471, 0.3688, 0.8323], ["Si", 0.1009, 0.1437, 0.9282], ["O", 0.2752, 0.6738, 0.9229], ["O", 0.4321, 0.2526, 0.8523], ["O", 0.1417, 0.6919, 0.6082], ["O", 0.1656, 0.5376, 0.9718], ["Si", 0.5799, 0.7715, 0.9116], ["O", 0.5583, 0.9033, 0.4784], ["O", 0.7369, 0.2627, 0.9452], ["O", 0.3586, 0.3104, 0.6369], ["N", 0.483, 0.9038, 0.6569], ["O", 0.7564, 0.7699, 0.4738], ["Si", 0.4223, 0.3679, 0.4844], ["O", 0.0154, 0.2124, 0.7493]]}, "definitions": "The barrier for holes is the channel's valence edge less the insulator's, and that for electrons is the insulator's conduction edge less the channel's. By our own rule, the glass's valence edge passes over one filled level for every 20 anions, which in oxides usually puts it 0.2 to 0.7 eV under the highest, and with nitrogen can put it further. Its conduction edge passes over up to as many empty levels that are spread over fewer than ten atoms.", "notes_on_the_results": {"why_null": "Most of this design's stacks have no gap, so charge can cross their interfaces and pin the line-up. The mean barriers are left null, as are those of each stack with no gap."}, "run_times": ["r²SCAN and HSE06 on the channel's crystal in our DFT code (8 atoms): 44 s on 16 vCPUs (Intel Xeon).", "melt, quench and vibrations of the glass with PET-MAD, 6 runs (121 atoms): 1,526 to 1,768 s each on 4 vCPUs (Intel Xeon).", "r²SCAN relaxation of the glass in our DFT code, 6 runs (121 atoms): 119 to 493 s each on 16 vCPUs (AMD EPYC, Intel Xeon).", "levels of the glass in our DFT code, once with HSE06 and twice with dielectric-dependent PBE0, 6 runs (121 atoms): 172 to 542 s each on 16 vCPUs (AMD EPYC, Intel Xeon).", "melt and quench of the insulator on the channel with PET-MAD, 10 runs (249 atoms): 1,104 to 3,005 s each on 16 vCPUs (AMD EPYC, Intel Xeon).", "r²SCAN relaxation of the stack in our DFT code, 10 runs (249 atoms): 272 to 632 s each on 16 vCPUs (AMD EPYC, Intel Xeon)."]}